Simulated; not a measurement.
{"kind": "a ferroelectric domain wall in a random alloy", "material": "Hf₀.₈₇₅Ce₀.₁₂₅O₂", "phase": "the polar orthorhombic phase (Pca2₁), with its long axis a, its polar and spacer layers of oxygen stacked along b, and its polar axis c. Its non-polar parent is taken as the cubic fluorite", "condition": "on its own relaxed lattice", "wall": "180° wall on (010), with the tetragonal pattern kept and the polar layers in register", "domains": "B is A under the operation (−a,b,−c) about a cation's site of the cubic fluorite. The tetragonal pattern is the oxygen columns' alternating shift along a.", "route": "As the wall moves, each oxygen stays within its own tetrahedron of cations.", "method": "Plane-wave PAW DFT at 0 K, with no applied field and no zero-point energy, in the DFT code, whose builds are named with the runs below. The main method is r²SCAN+rVV10, on whose forces the structures were relaxed. The periodic cell has 216 sites and two walls, and is 46 Å long. It holds one random arrangement (number 1), with the guests spread evenly over the planes, and its lattice is the single domain's, relaxed in the host's shape. The wall's energy is the mean of four walls, from two cells in which the domains have changed places, so that the alloy's local preference for either domain cancels. One wall was then put at four places, 5.1 Å apart, which climbing elastic bands join. The learned potential PET-MAD proposed starts and steps. It relaxed 6 shaken copies of each single domain, 11 of each place of the wall and several starting paths for each band, and DFT tried the lowest. A copy of a single domain in which a row had reversed wasn't counted, though in a rich alloy one can be lower. The values in r²SCAN, PBEsol, LDA and HSE06 are single points on the main method's structures, stretched as each one's lattice of the pure host is, which tend to agree better than separate relaxations would. At this wall the LDA can favour the form halfway through a step, where it usually has no point. So its barriers, which count from a band's ends, can lie far under its highest climbs, as they did by 21 to 69% in three alloys that are rich in Zr. In a rich alloy the pure host's stretch leaves the other methods under stress. The DFT code's energies are on a shifted 2×2×1 k-mesh, at a cutoff of 540 eV (510 in HSE06). Its search for lower electronic states was on for each of those points, which were closed shells, without spin. No mean is given in the LDA.", "numerical_checks": "One arrangement in a small cell is only a sample. Along one series of AlScN the wall's energy strayed from a smooth trend by up to about 20%. Barriers hold only for the cell that is named, since in AlN eight lone defects' effects on one changed by 100% of their mean size, on average, in a cell of twice the area.", "series": ["The 180° wall on (010), with the tetragonal pattern kept and the polar layers in register, moving so that each oxygen stays within its own tetrahedron of cations, in HfO₂ alloyed with Ce, in arrangement 1, changing the share of its Hf that is replaced", "The 180° wall on (010), with the tetragonal pattern kept and the polar layers in register, moving so that each oxygen stays within its own tetrahedron of cations, in HfO₂ with about 12% of its Hf replaced, in arrangement 1, changing the guests"], "lab_check": "No measured wall energy, barrier or binding energy was found for HfO₂ or ZrO₂, so these values are unchecked. Of the first twelve 180° walls calculated in Hf₀.₅Zr₀.₅O₂, the main method's lowest is the one that is locally Pbca, which is the one that has been imaged (PMC8814215). That is a weak test, since earlier calculations agree. A preprint's line scans find more La at two of HfO₂'s walls than in the domains (arXiv:2603.15041), and our mark, set beforehand, was that La paired with a vacancy binds by over 0.05 eV at more than half of the walls. It does so at four of the six that were calculated, one of them by only 0.07 eV, and the other two give no binding, since the vacancy hops. That too is weak, as it tests only a sign, and our rule for telling a hop was settled after those runs.", "wall_energy_mJ_per_m2": {"r²SCAN+rVV10": 316, "r²SCAN": 289, "PBEsol": 292, "LDA": 325, "HSE06": 276}, "mean_barrier_of_the_three_steps_in_both_directions_mJ_per_m2": {"r²SCAN+rVV10": 35, "r²SCAN": 40, "PBEsol": 28, "HSE06": 38}, "agreement": "The methods agree on the sign of the wall's energy, and span 15% of the largest value. The methods agree on the sign of the mean barrier to one step of the wall, and span 30% of the largest value.", "frame": "The wall lies in the xy plane, with the domain A above it and B below, and a step moves it upwards, so that B grows. From the non-polar parent, A's cations are shifted against its anions towards +x, and B's towards −x, and at a 90° wall both towards +z as well. A row is a line of atoms along x.", "steps": [{"band": 1, "cations_beside_the_oxygens_that_move": {"Hf": 7, "Ce": 1}, "barrier_upwards_and_downwards_eV": {"r²SCAN+rVV10": [0.096, 0.144], "r²SCAN": [0.111, 0.153], "PBEsol": [0.071, 0.118], "LDA": [0.033, 0.091], "HSE06": [0.108, 0.142]}}, {"band": 2, "cations_beside_the_oxygens_that_move": {"Hf": 7, "Ce": 1}, "barrier_upwards_and_downwards_eV": {"r²SCAN+rVV10": [0.076, 0.144], "r²SCAN": [0.089, 0.157], "PBEsol": [0.055, 0.117], "LDA": [0.02, 0.086], "HSE06": [0.093, 0.145]}}, {"band": 3, "cations_beside_the_oxygens_that_move": {"Hf": 7, "Ce": 1}, "barrier_upwards_and_downwards_eV": {"r²SCAN+rVV10": [0.147, 0.1], "r²SCAN": [0.174, 0.121], "PBEsol": [0.118, 0.082], "LDA": [0.065, 0.041], "HSE06": [0.166, 0.117]}}], "in_r²SCAN+rVV10": {"lattice_Å": {"a": 5.27, "b": 5.076, "c": 5.103}, "shift_between_the_domains_as_a_share_of_the_pure_host's": 0.95, "wall's_area_in_the_cell_Å2": 53.8, "pure_host's_wall_energy_mJ_per_m2": 420, "bonds_and_charges": {"about": "An ion's neighbours are the counter-ions within 1.27 times the mean of its three shortest bonds.", "in_a_single_domain": {"O": {"least_and_most_Bader_charge": [-1.38, -1.27]}, "Hf": {"ions_by_number_of_neighbours": {"7": 63}, "shortest_mean_longest_bond_Å": [1.996, 2.15, 2.313], "least_and_most_Bader_charge": [2.72, 2.74]}, "Ce": {"ions_by_number_of_neighbours": {"7": 9}, "shortest_mean_longest_bond_Å": [2.105, 2.282, 2.401], "least_and_most_Bader_charge": [2.41, 2.42]}}, "within_2.9_Å_of_the_walls": {"O": {"least_and_most_Bader_charge": [-1.39, -1.27]}, "Hf": {"ions_by_number_of_neighbours": {"7": 14}, "shortest_mean_longest_bond_Å": [2.0, 2.167, 2.507], "least_and_most_Bader_charge": [2.72, 2.74]}, "Ce": {"ions_by_number_of_neighbours": {"8": 2}, "shortest_mean_longest_bond_Å": [2.149, 2.352, 2.689], "least_and_most_Bader_charge": [2.42, 2.42]}}}}, "gap_on_the_k-mesh,_which_misses_Γ,_in_a_single_domain_and_with_the_walls_eV": {"r²SCAN+rVV10": [2.22, 2.2], "HSE06": [3.77, 3.74]}, "structure_in_r²SCAN+rVV10": {"about": "The atoms within 2.9 Å of the plane where the domains were joined, in Å.", "cell": [[5.103, 5.27, 0.0], [-5.103, 5.27, 0.0], [-0.067, -0.055, 45.84]], "atoms": ["O 1.692 1.801 -2.814", "O 1.948 4.376 -2.336", "O 4.442 3.355 -2.270", "O 1.649 6.997 -2.704", "O -0.826 0.773 -2.808", "O -3.242 4.482 -2.318", "O -0.769 3.377 -2.352", "Hf 0.159 -0.092 -1.260", "Hf 2.718 2.693 -1.239", "Ce 0.196 5.301 -1.296", "Hf -2.392 2.738 -1.256", "O 1.392 1.114 -0.045", "O -1.191 6.803 0.036", "O 1.405 3.685 0.027", "O 3.916 4.215 -0.045", "O 1.417 6.484 0.182", "O -1.158 1.497 -0.060", "O -3.747 3.717 -0.044", "O -1.227 4.166 0.014", "Hf -0.039 2.731 1.173", "Hf -2.576 5.141 1.214", "Hf 0.087 7.982 1.212", "Hf 2.584 5.127 1.243", "O 0.755 1.721 2.727", "O -1.620 5.963 2.777", "O 0.927 4.412 2.366", "O 3.503 3.410 2.198", "O 0.827 7.104 2.884", "O -1.740 0.713 2.890", "O -4.234 4.463 2.288", "O -1.734 3.306 2.255"]}, "run_times": ["r²SCAN+rVV10 relaxation of the unit cell, with starts or steps proposed by the learned potential PET-MAD, and its Berry phases (12 atoms): 73 s on 8 vCPUs (AMD EPYC).", "r²SCAN+rVV10 relaxations and elastic bands of a clean wall in the DFT code, with starts or steps proposed by the learned potential PET-MAD (108 atoms): 2,751 s on 8 vCPUs (AMD EPYC).", "r²SCAN+rVV10 single points, with a search for lower electronic states (108 atoms): 905 s on 8 vCPUs (AMD EPYC).", "r²SCAN+rVV10 relaxations of the alloy's two single domains, in the DFT code, with starts or steps proposed by the learned potential PET-MAD (216 atoms): 1,110 s on 16 vCPUs (Intel Xeon).", "r²SCAN+rVV10 relaxations of the alloy with the wall at one place, in the DFT code, with starts or steps proposed by the learned potential PET-MAD, 5 runs (216 atoms): 415 to 713 s each on 16 vCPUs (AMD EPYC, Intel Xeon).", "r²SCAN+rVV10 elastic bands of one step of the wall, in the DFT code, with starts or steps proposed by the learned potential PET-MAD, 3 runs (216 atoms): 2,293 to 2,934 s each on 16 vCPUs (AMD EPYC).", "r²SCAN+rVV10 single points, with a search for lower electronic states (216 atoms): 5,397 s on 16 vCPUs (Intel Xeon).", "r²SCAN relaxation of the unit cell, with starts or steps proposed by the learned potential PET-MAD, and its Berry phases (12 atoms): 61 s on 8 vCPUs (AMD EPYC).", "r²SCAN single points, with a search for lower electronic states (216 atoms): 3,942 s on 16 vCPUs (Intel Xeon).", "PBEsol relaxation of the unit cell, with starts or steps proposed by the learned potential PET-MAD, and its Berry phases (12 atoms): 63 s on 8 vCPUs (AMD EPYC).", "PBEsol single points, with a search for lower electronic states (216 atoms): 2,541 s on 16 vCPUs (Intel Xeon).", "LDA relaxation of the unit cell, with starts or steps proposed by the learned potential PET-MAD, and its Berry phases (12 atoms): 55 s on 8 vCPUs (AMD EPYC).", "LDA single points, with a search for lower electronic states (216 atoms): 2,949 s on 16 vCPUs (AMD EPYC).", "HSE06 relaxation of the unit cell, with starts or steps proposed by the learned potential PET-MAD (12 atoms): 63 s on 8 vCPUs (AMD EPYC).", "HSE06 single points, with a search for lower electronic states (216 atoms): 16,216 s on 32 vCPUs (AMD EPYC)."]}